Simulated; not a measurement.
{"formula": "BaCu2Te2", "space_group": "I4/mmm", "property": "refractive index and optical absorption", "method": {"name": "r²SCAN+rVV10 by independent particles, moved to HSE06's gap, without excitons, local fields, phonons or spin–orbit coupling", "program": "dft", "known_error": "In our tests on 54 crystals with direct gaps over 1.2 eV, it missed the refractive index measured below the gap by 3% on average, while Abbe numbers were about a quarter too high, and absorption near the edge was often only half the measured."}, "notes": ["The onsets share the error of HSE06's gap. In our tests on 80 compounds of Cu or Ag, HSE06 missed the measured gap by 0.35 eV on average, and was usually too narrow.", "The remaining notes are on the crystal's structure and ground state.", "The ground state's two gaps alone don't show whether spin–orbit coupling has inverted the bands.", "r²SCAN+rVV10 puts Cu's and Ag's filled d levels too high, so such a compound's gap is typically 0.6 to 1.1 eV too narrow, and can close.", "With spin–orbit coupling a gap in r²SCAN+rVV10 is usually too narrow, unless the bands are inverted, so it needn't be nearer the real one than the gap without."], "caution": "Some of these results are doubtful; see the notes after them.", "values": {"refractive_index_at_long_wavelengths": 3.26, "electronic_permittivity": 10.6, "refractive_index_at_589_nm": 3.54, "refractive_index_at_589_nm_by_polarisation": {"across c": 3.3, "along c": 4.03}, "birefringence_at_long_wavelengths": 0.01, "birefringence_at_589_nm": 0.729, "abbe_number": null, "onset_of_direct_absorption_at_1_per_μm_eV": 0.89, "onset_above_band_gap_eV": 0.13, "onset_of_direct_absorption_at_10_per_μm_eV": 2.04, "direct_absorption_at_589_nm_per_μm": 12, "efficiency_of_an_ideal_solar_cell_0.5_μm_thick_by_direct_absorption_percent": 23.0}, "structure": {"cell": {"a": 4.248, "c": 14.054}, "sites": [["Ba", "2a", 0, 0, 0], ["Cu", "4d", 0, 0.5, 0.25], ["Te", "4e", 0, 0, 0.3623]], "relaxed_in": "r²SCAN+rVV10", "starting_structure": "a calculated one from the Open Quantum Materials Database"}, "ground_state": {"method": "r²SCAN+rVV10", "program": "dft", "energy_above_hull_meV_per_atom": 66, "magnetic_order": "none"}, "notes_on_the_results": {"notes": ["Every transition is moved up by 0.42 eV, which makes the least direct gap 0.76 eV, as in HSE06. That is also its band gap.", "The transition across r²SCAN+rVV10's least direct gap, at Γ, is forbidden or nearly so: its Kane energy 2|p|²/m is under 0.01 eV. The first transition at that point whose mean Kane energy is 1 eV or more lies 0.13 eV higher.", "Some polarisation reaches 1 per μm at 0.88 eV, and at 1.27 eV all of them do, a spread of 0.39 eV. By axis, it is first reached at 0.88 eV across c and 1.27 eV along c.", "Up to 8 eV, the mean ε₂, smoothed by 0.1 eV, has peaks of 3.3 at 1.1 eV, 15 at 4.1 eV and 11 at 6.7 eV.", "Light of 589 nm lies above the direct gap, so the index there is the real part of a complex one, which we haven't tested and which can change fast with the wavelength. The mean index rises by 0.2082 from 656 to 486 nm, for an Abbe number of 12.2, which doesn't count, since the crystal absorbs at or near those wavelengths.", "Sunlight (AM1.5G) offers 56.7 mA/cm² above the band gap of 0.76 eV, of which a film 500 nm thick on a mirror, with no reflection at its front, absorbs 51.8. With only the radiative loss of a perfect absorber with that gap, a film's efficiency would be 23.0%. That is as uncertain as the absorption near the edge.", "The shift exceeds the gap that it corrects, so the strength of the absorption near the edge is uncertain. If p, d or f levels of Te form a band edge, spin–orbit coupling mixes them, which can brighten a weak or forbidden transition, though not one that parity forbids, and can shrink the spread between polarisations.", "Spin–orbit coupling, which is left out, narrows the least direct gap by 0.18 eV, and may move the onsets by as much.", "The remaining notes are on the crystal's structure and ground state.", "Another structure of this formula, one from the Materials Project in space group Pnma, lies 49 meV per atom below the crystal."]}, "run_times": {"this_property": ["HSE06 single point with band energies (5 atoms, 147 k-points, bands at 5 k-points): 18 s on 16 vCPUs (AMD EPYC).", "HSE06 single point (5 atoms, 147 k-points): 12 s on 16 vCPUs (AMD EPYC).", "r²SCAN+rVV10 single point with independent-particle optics (5 atoms, 243 k-points, 69 bands, k·p interpolation between the k-points): 32 s on 4 vCPUs (AMD EPYC).", "r²SCAN+rVV10 single point with independent-particle optics (5 atoms, 243 k-points, 1 k-point for the optics, 13 empty bands): 14 s on 4 vCPUs (AMD EPYC).", "Together these used 11 vCPU-minutes."]}}